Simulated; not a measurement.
{"material": "amorphous Si₀.₇Al₀.₃O₁.₅₉N₀.₁₈ on 4H-SiC", "family": "amorphous insulators on GaN and silicon carbide", "design": {"channel": "4H-SiC", "host": "Si", "guest": "Al", "share": 0.3, "nitrogen": 0.1}, "what": "one periodic stack of amorphous Si₀.₇Al₀.₃O₁.₅₉N₀.₁₈ and 4H-SiC(0001), with two interfaces", "formula": "Al12C120H24N8O74Si148", "method": "Quenched from the melt with the learned potential PET-MAD, and partly relaxed in r²SCAN with the channel's inner planes held. The barriers use this stack's line-up, HSE06 edges for the channel, and dielectric-dependent PBE0 edges for the vibrating glass. The channel is two mirrored halves, whose backs are capped with hydrogen and face each other across a gap.", "check_against_measurements": {"summary": "Barriers for holes were compared with 18 photoemission values from three groups, mostly of simple oxides on GaN. A change of insulator within one group's values was 0.63 eV off, against 1.03 eV for predicting no change, but among the metal oxides alone it was hardly better than predicting no change. Barriers for electrons failed the same check (1.6 eV off, no better than no change), and oxynitrides, the interface's own dipole and the other properties are unchecked.", "properties": {"barrier for holes": {"bar": "missed, with an error in a change of 0.63 eV, where 0.5 was allowed and predicting no change gives 1.03", "least_change_taken_as_resolved": "0.65 eV"}}, "failed": {"barrier for electrons": "an error in a change of 1.63 eV, against a bar of 0.50 and 1.60 for predicting no change"}}, "known_limit": "Against 12 measured cases on GaN and SiC, ten of this method's conduction edges were within about 0.8 eV, as often high as low. MgO's was about 3 eV too low, and that of an oxide of Al and Ti 1.5 eV too high. So a change in the barrier for electrons between insulators was no better than predicting none.", "caveats": ["By our own rule, a cell is partly crystallised if its cations' strongest Bragg peak is over half a perfect crystal's. Glassy ones have 0.15 to 0.4 of it, and some lie between.", "The hybrid's gaps of these glasses can miss those of real films by about 2 eV either way. Silica's is 9.9 eV against a measured 8.9 (Afanas'ev and Stesmans, 2000), and MgO's barriers on GaN are 2.3 eV for holes and 0.1 for electrons, against a measured 1.2 and 2.8 (Supardan and colleagues, 2019)."], "against_photoemission": "This very pair wasn't compared. In the check's SiO₂ on 4H-SiC, the insulator's conduction edge over the channel's valence edge is 0.13 eV above one group's measured value, and the barrier for holes is 0.88 eV above one group's measured value. Nitrogen moves the valence edge, and this design may miss by another amount.", "quench_ps": 13.8, "partly_crystallised": false, "strongest_bragg_peak_of_the_cations": 0.27, "barriers_ev": {"electrons": 3.798, "holes": 1.147}, "r2scan_gap_at_one_k_point_ev": 0.295, "largest_force_left_ev_angstrom": 0.085, "structure_from_learned_potential": {"lattice_angstrom": [[9.228, 5.328, 0.0], [-9.228, 5.328, 0.0], [0.0, 0.0, 46.261]], "sites_fractional": [["Si", 0.0049, 0.5031, 0.5905], ["Si", 0.1673, 0.8329, 0.5907], ["Si", 0.9948, 0.0031, 0.5928], ["Si", 0.1686, 0.3344, 0.5937], ["Si", 0.3308, 0.6706, 0.5915], ["Si", 0.3335, 0.1659, 0.5922], ["Si", 0.4989, 0.5027, 0.5951], ["Si", 0.6689, 0.8405, 0.5924], ["Si", 0.499, 0.0036, 0.5927], ["Si", 0.6655, 0.332, 0.5932], ["Si", 0.8333, 0.6672, 0.5863], ["Si", 0.8318, 0.1674, 0.5902], ["C", 0.1669, 0.6686, 0.5762], ["C", 0.3322, 0.0002, 0.578], ["C", 0.1657, 0.1664, 0.58], ["C", 0.3344, 0.5024, 0.5801], ["C", 0.5006, 0.836, 0.5796], ["C", 0.4996, 0.3375, 0.5797], ["C", 0.6656, 0.6684, 0.5806], ["C", 0.8325, 0.0008, 0.5769], ["C", 0.6655, 0.1676, 0.5779], ["C", 0.8334, 0.5, 0.5794], ["C", 0.9993, 0.8364, 0.5795], ["C", 0.0022, 0.3344, 0.5789], ["Si", 0.1673, 0.6671, 0.5368], ["Si", 0.3337, 0.0001, 0.5377], ["Si", 0.1664, 0.1669, 0.5384], ["Si", 0.3333, 0.4997, 0.5385], ["Si", 0.5002, 0.8346, 0.5382], ["Si", 0.4994, 0.3341, 0.5385], ["Si", 0.6657, 0.6666, 0.5378], ["Si", 0.833, 0.0002, 0.5372], ["Si", 0.6658, 0.1663, 0.5377], ["Si", 0.833, 0.4994, 0.5374], ["Si", 0.0002, 0.8345, 0.5374], ["Si", 0.0011, 0.3335, 0.5379], ["C", 0.1667, 0.5, 0.5245], ["C", 0.3333, 0.8333, 0.5245], ["C", 0.1667, 1.0, 0.5245], ["C", 0.3333, 0.3333, 0.5245], ["C", 0.5, 0.6667, 0.5245], ["C", 0.5, 0.1667, 0.5245], ["C", 0.6667, 0.5, 0.5245], ["C", 0.8333, 0.8333, 0.5245], ["C", 0.6667, 1.0, 0.5245], ["C", 0.8333, 0.3333, 0.5245], ["C", 0.0, 0.6667, 0.5245], ["C", 0.0, 0.1667, 0.5245], ["Si", 0.1667, 0.5, 0.4835], ["Si", 0.3333, 0.8333, 0.4835], ["Si", 0.1667, 1.0, 0.4835], ["Si", 0.3333, 0.3333, 0.4835], ["Si", 0.5, 0.6667, 0.4835], ["Si", 0.5, 0.1667, 0.4835], ["Si", 0.6667, 0.5, 0.4835], ["Si", 0.8333, 0.8333, 0.4835], ["Si", 0.6667, 1.0, 0.4835], ["Si", 0.8333, 0.3333, 0.4835], ["Si", 0.0, 0.6667, 0.4835], ["Si", 0.0, 0.1667, 0.4835], ["C", 0.1667, 0.6667, 0.4699], ["C", 0.3333, 0.0, 0.4699], ["C", 0.1667, 0.1667, 0.4699], ["C", 0.3333, 0.5, 0.4699], ["C", 0.5, 0.8333, 0.4699], ["C", 0.5, 0.3333, 0.4699], ["C", 0.6667, 0.6667, 0.4699], ["C", 0.8333, 0.0, 0.4699], ["C", 0.6667, 0.1667, 0.4699], ["C", 0.8333, 0.5, 0.4699], ["C", 0.0, 0.8333, 0.4699], ["C", 0.0, 0.3333, 0.4699], ["Si", 0.1667, 0.6667, 0.4291], ["Si", 0.3333, 0.0, 0.4291], ["Si", 0.1667, 0.1667, 0.4291], ["Si", 0.3333, 0.5, 0.4291], ["Si", 0.5, 0.8333, 0.4291], ["Si", 0.5, 0.3333, 0.4291], ["Si", 0.6667, 0.6667, 0.4291], ["Si", 0.8333, 0.0, 0.4291], ["Si", 0.6667, 0.1667, 0.4291], ["Si", 0.8333, 0.5, 0.4291], ["Si", 0.0, 0.8333, 0.4291], ["Si", 0.0, 0.3333, 0.4291], ["C", 1.0, 0.5, 0.4156], ["C", 0.1667, 0.8333, 0.4156], ["C", 0.0, 0.0, 0.4156], ["C", 0.1667, 0.3333, 0.4156], ["C", 0.3333, 0.6667, 0.4156], ["C", 0.3333, 0.1667, 0.4156], ["C", 0.5, 0.5, 0.4156], ["C", 0.6667, 0.8333, 0.4156], ["C", 0.5, 1.0, 0.4156], ["C", 0.6667, 0.3333, 0.4156], ["C", 0.8333, 0.6667, 0.4156], ["C", 0.8333, 0.1667, 0.4156], ["Si", 1.0, 0.5, 0.3747], ["Si", 0.1667, 0.8333, 0.3747], ["Si", 0.0, 0.0, 0.3747], ["Si", 0.1667, 0.3333, 0.3747], ["Si", 0.3333, 0.6667, 0.3747], ["Si", 0.3333, 0.1667, 0.3747], ["Si", 0.5, 0.5, 0.3747], ["Si", 0.6667, 0.8333, 0.3747], ["Si", 0.5, 1.0, 0.3747], ["Si", 0.6667, 0.3333, 0.3747], ["Si", 0.8333, 0.6667, 0.3747], ["Si", 0.8333, 0.1667, 0.3747], ["C", 0.1667, 0.6667, 0.361], ["C", 0.3333, 0.0, 0.361], ["C", 0.1667, 0.1667, 0.361], ["C", 0.3333, 0.5, 0.361], ["C", 0.5, 0.8333, 0.361], ["C", 0.5, 0.3333, 0.361], ["C", 0.6667, 0.6667, 0.361], ["C", 0.8333, 0.0, 0.361], ["C", 0.6667, 0.1667, 0.361], ["C", 0.8333, 0.5, 0.361], ["C", 0.0, 0.8333, 0.361], ["C", 0.0, 0.3333, 0.361], ["H", 0.1667, 0.6667, 0.3379], ["H", 0.3333, 0.0, 0.3379], ["H", 0.1667, 0.1667, 0.3379], ["H", 0.3333, 0.5, 0.3379], ["H", 0.5, 0.8333, 0.3379], ["H", 0.5, 0.3333, 0.3379], ["H", 0.6667, 0.6667, 0.3379], ["H", 0.8333, 0.0, 0.3379], ["H", 0.6667, 0.1667, 0.3379], ["H", 0.8333, 0.5, 0.3379], ["H", 0.0, 0.8333, 0.3379], ["H", 0.0, 0.3333, 0.3379], ["Si", 0.0032, 0.5013, 0.0008], ["Si", 0.1699, 0.838, 0.9996], ["Si", 0.0016, 0.0052, 0.9962], ["Si", 0.1686, 0.3369, 0.0006], ["Si", 0.3383, 0.6682, 0.9998], ["Si", 0.3357, 0.1659, 0.9997], ["Si", 0.4994, 0.5008, 0.0019], ["Si", 0.6637, 0.8338, 0.0012], ["Si", 0.4989, 0.0017, 0.0009], ["Si", 0.6733, 0.337, 0.9993], ["Si", 0.8293, 0.6713, 0.9979], ["Si", 0.834, 0.1708, 0.9998], ["C", 0.1693, 0.6686, 0.0122], ["C", 0.3333, 0.0012, 0.0151], ["C", 0.1681, 0.1685, 0.012], ["C", 0.3334, 0.5012, 0.0151], ["C", 0.4991, 0.8355, 0.0143], ["C", 0.5036, 0.334, 0.0124], ["C", 0.6669, 0.6686, 0.0146], ["C", 0.8345, 0.0026, 0.0117], ["C", 0.6674, 0.1686, 0.0135], ["C", 0.8372, 0.5062, 0.0124], ["C", 0.9999, 0.8366, 0.0112], ["C", 0.0005, 0.3346, 0.0143], ["Si", 0.1673, 0.667, 0.0542], ["Si", 0.3331, 0.0001, 0.055], ["Si", 0.1666, 0.1664, 0.0538], ["Si", 0.3332, 0.5003, 0.0551], ["Si", 0.4993, 0.8333, 0.0548], ["Si", 0.5007, 0.333, 0.0541], ["Si", 0.6671, 0.6671, 0.0548], ["Si", 0.8341, 0.0006, 0.0538], ["Si", 0.6667, 0.167, 0.0544], ["Si", 0.8341, 0.5015, 0.0541], ["Si", 0.9997, 0.8343, 0.0534], ["Si", 0.9999, 0.3335, 0.0548], ["C", 0.1667, 0.5, 0.0679], ["C", 0.3333, 0.8333, 0.0679], ["C", 0.1667, 1.0, 0.0679], ["C", 0.3333, 0.3333, 0.0679], ["C", 0.5, 0.6667, 0.0679], ["C", 0.5, 0.1667, 0.0679], ["C", 0.6667, 0.5, 0.0679], ["C", 0.8333, 0.8333, 0.0679], ["C", 0.6667, 1.0, 0.0679], ["C", 0.8333, 0.3333, 0.0679], ["C", 0.0, 0.6667, 0.0679], ["C", 0.0, 0.1667, 0.0679], ["Si", 0.1667, 0.5, 0.1089], ["Si", 0.3333, 0.8333, 0.1089], ["Si", 0.1667, 1.0, 0.1089], ["Si", 0.3333, 0.3333, 0.1089], ["Si", 0.5, 0.6667, 0.1089], ["Si", 0.5, 0.1667, 0.1089], ["Si", 0.6667, 0.5, 0.1089], ["Si", 0.8333, 0.8333, 0.1089], ["Si", 0.6667, 1.0, 0.1089], ["Si", 0.8333, 0.3333, 0.1089], ["Si", 0.0, 0.6667, 0.1089], ["Si", 0.0, 0.1667, 0.1089], ["C", 0.1667, 0.6667, 0.1225], ["C", 0.3333, 0.0, 0.1225], ["C", 0.1667, 0.1667, 0.1225], ["C", 0.3333, 0.5, 0.1225], ["C", 0.5, 0.8333, 0.1225], ["C", 0.5, 0.3333, 0.1225], ["C", 0.6667, 0.6667, 0.1225], ["C", 0.8333, 0.0, 0.1225], ["C", 0.6667, 0.1667, 0.1225], ["C", 0.8333, 0.5, 0.1225], ["C", 0.0, 0.8333, 0.1225], ["C", 0.0, 0.3333, 0.1225], ["Si", 0.1667, 0.6667, 0.1633], ["Si", 0.3333, 0.0, 0.1633], ["Si", 0.1667, 0.1667, 0.1633], ["Si", 0.3333, 0.5, 0.1633], ["Si", 0.5, 0.8333, 0.1633], ["Si", 0.5, 0.3333, 0.1633], ["Si", 0.6667, 0.6667, 0.1633], ["Si", 0.8333, 0.0, 0.1633], ["Si", 0.6667, 0.1667, 0.1633], ["Si", 0.8333, 0.5, 0.1633], ["Si", 0.0, 0.8333, 0.1633], ["Si", 0.0, 0.3333, 0.1633], ["C", 1.0, 0.5, 0.1768], ["C", 0.1667, 0.8333, 0.1768], ["C", 0.0, 0.0, 0.1768], ["C", 0.1667, 0.3333, 0.1768], ["C", 0.3333, 0.6667, 0.1768], ["C", 0.3333, 0.1667, 0.1768], ["C", 0.5, 0.5, 0.1768], ["C", 0.6667, 0.8333, 0.1768], ["C", 0.5, 1.0, 0.1768], ["C", 0.6667, 0.3333, 0.1768], ["C", 0.8333, 0.6667, 0.1768], ["C", 0.8333, 0.1667, 0.1768], ["Si", 1.0, 0.5, 0.2177], ["Si", 0.1667, 0.8333, 0.2177], ["Si", 0.0, 0.0, 0.2177], ["Si", 0.1667, 0.3333, 0.2177], ["Si", 0.3333, 0.6667, 0.2177], ["Si", 0.3333, 0.1667, 0.2177], ["Si", 0.5, 0.5, 0.2177], ["Si", 0.6667, 0.8333, 0.2177], ["Si", 0.5, 1.0, 0.2177], ["Si", 0.6667, 0.3333, 0.2177], ["Si", 0.8333, 0.6667, 0.2177], ["Si", 0.8333, 0.1667, 0.2177], ["C", 0.1667, 0.6667, 0.2313], ["C", 0.3333, 0.0, 0.2313], ["C", 0.1667, 0.1667, 0.2313], ["C", 0.3333, 0.5, 0.2313], ["C", 0.5, 0.8333, 0.2313], ["C", 0.5, 0.3333, 0.2313], ["C", 0.6667, 0.6667, 0.2313], ["C", 0.8333, 0.0, 0.2313], ["C", 0.6667, 0.1667, 0.2313], ["C", 0.8333, 0.5, 0.2313], ["C", 0.0, 0.8333, 0.2313], ["C", 0.0, 0.3333, 0.2313], ["H", 0.1667, 0.6667, 0.2545], ["H", 0.3333, 0.0, 0.2545], ["H", 0.1667, 0.1667, 0.2545], ["H", 0.3333, 0.5, 0.2545], ["H", 0.5, 0.8333, 0.2545], ["H", 0.5, 0.3333, 0.2545], ["H", 0.6667, 0.6667, 0.2545], ["H", 0.8333, 0.0, 0.2545], ["H", 0.6667, 0.1667, 0.2545], ["H", 0.8333, 0.5, 0.2545], ["H", 0.0, 0.8333, 0.2545], ["H", 0.0, 0.3333, 0.2545], ["O", 0.9844, 0.2117, 0.8081], ["O", 0.6952, 0.7455, 0.7912], ["Al", 0.1543, 0.5573, 0.882], ["Al", 0.261, 0.629, 0.6983], ["O", 0.1667, 0.355, 0.9653], ["O", 0.0674, 0.2546, 0.6807], ["O", 0.522, 0.3826, 0.8366], ["O", 0.3482, 0.9989, 0.9176], ["Si", 0.9236, 0.0735, 0.7448], ["Al", 0.4673, 0.1844, 0.8471], ["O", 0.588, 0.6128, 0.6879], ["O", 0.2172, 0.9779, 0.7794], ["O", 0.204, 0.7288, 0.7616], ["O", 0.5261, 0.5995, 0.746], ["O", 0.0074, 0.5884, 0.8847], ["Si", 0.6975, 0.4971, 0.8394], ["O", 0.0123, 0.4839, 0.9634], ["O", 0.6869, 0.8616, 0.6276], ["Si", 0.5426, 0.1166, 0.7851], ["O", 0.504, 0.0305, 0.8548], ["Si", 0.3411, 0.0009, 0.9515], ["N", 0.3429, 0.6485, 0.9618], ["Si", 0.0658, 0.1205, 0.8027], ["O", 0.8747, 0.8445, 0.9171], ["O", 0.6344, 0.8126, 0.9665], ["O", 0.8329, 0.1507, 0.625], ["Si", 0.4953, 0.1675, 0.6417], ["O", 0.4552, 0.9907, 0.762], ["O", 0.8216, 0.1853, 0.8577], ["O", 0.0245, 0.5221, 0.6251], ["O", 0.7641, 0.481, 0.8084], ["O", 0.6937, 0.9058, 0.8303], ["O", 0.9122, 0.1969, 0.7259], ["Si", 0.4649, 0.5138, 0.6654], ["O", 0.4023, 0.7744, 0.7144], ["Si", 0.6238, 0.5877, 0.7214], ["O", 0.1818, 0.333, 0.629], ["Si", 0.528, 0.6464, 0.7803], ["Si", 0.8446, 0.4816, 0.8937], ["O", 0.3801, 0.1913, 0.8778], ["Si", 0.5106, 0.6594, 0.9519], ["O", 0.4917, 0.0206, 0.6278], ["Si", 0.9786, 0.6422, 0.6867], ["O", 0.1402, 0.0537, 0.9101], ["O", 0.3486, 0.1598, 0.6273], ["O", 0.7822, 0.9979, 0.7634], ["Al", 0.3984, 0.8202, 0.7496], ["N", 0.1375, 0.6573, 0.6746], ["Al", 0.6687, 0.9212, 0.7916], ["O", 0.5982, 0.6612, 0.9231], ["O", 0.2126, 0.9202, 0.8675], ["O", 0.9102, 0.9677, 0.7176], ["Al", 0.3224, 0.8564, 0.8531], ["O", 0.2924, 0.8336, 0.8154], ["O", 0.791, 0.6933, 0.7274], ["Al", 0.9793, 0.3145, 0.836], ["Al", 0.9232, 0.2442, 0.8915], ["Al", 0.3907, 0.3641, 0.8096], ["N", 0.3437, 0.1669, 0.73], ["Si", 0.1855, 0.0457, 0.7508], ["O", 0.8391, 0.2891, 0.68], ["Si", 0.9405, 0.8362, 0.7155], ["O", 0.7741, 0.5587, 0.9127], ["O", 0.3401, 0.1447, 0.9647], ["N", 0.6529, 0.3134, 0.6289], ["O", 0.4956, 0.5126, 0.967], ["O", 0.709, 0.3486, 0.9642], ["Al", 0.6662, 0.0483, 0.8415], ["Si", 0.1818, 0.5, 0.9498], ["Si", 0.4934, 0.2911, 0.7507], ["N", 0.3582, 0.3329, 0.6754], ["O", 0.5059, 0.5279, 0.631], ["Si", 0.826, 0.0095, 0.6408], ["O", 0.7513, 0.6638, 0.8452], ["Si", 0.07, 0.5746, 0.7447], ["O", 0.9345, 0.117, 0.9123], ["O", 0.6542, 0.0801, 0.8025], ["O", 0.0147, 0.7116, 0.7983], ["Si", 0.161, 0.6701, 0.6396], ["O", 0.1759, 0.4985, 0.9166], ["N", 0.5267, 0.2075, 0.6772], ["O", 0.3096, 0.6799, 0.6263], ["O", 0.7386, 0.4173, 0.865], ["O", 0.4413, 0.3566, 0.7743], ["N", 0.0787, 0.1126, 0.7636], ["O", 0.5645, 0.4039, 0.7204], ["O", 0.1563, 0.81, 0.6255], ["Si", 0.1841, 0.821, 0.7911], ["O", 0.6134, 0.254, 0.7618], ["Si", 0.764, 0.6855, 0.9289], ["O", 0.0024, 0.0176, 0.9611], ["Si", 0.9, 0.192, 0.6915], ["O", 0.1945, 0.8576, 0.9645], ["O", 0.9543, 0.4798, 0.769], ["Si", 0.4247, 0.2509, 0.6979], ["O", 0.3046, 0.7027, 0.8684], ["O", 0.8283, 0.5319, 0.6711], ["O", 0.973, 0.7939, 0.684], ["O", 0.1578, 0.5155, 0.7268], ["O", 0.9682, 0.0021, 0.6279], ["Al", 0.7303, 0.3479, 0.6663], ["Si", 0.2103, 0.3431, 0.6637], ["O", 0.8156, 0.0339, 0.6742], ["Si", 0.9318, 0.5344, 0.8008], ["O", 0.4185, 0.5382, 0.8034], ["Si", 0.9881, 0.0126, 0.9251], ["O", 0.9813, 0.6127, 0.7212], ["O", 0.0948, 0.8994, 0.7317], ["O", 0.8094, 0.6757, 0.963], ["O", 0.2259, 0.2133, 0.8165], ["O", 0.4831, 0.0015, 0.9656], ["O", 0.0737, 0.3704, 0.8692], ["O", 0.8386, 0.1954, 0.9645], ["N", 0.8418, 0.3375, 0.9126], ["O", 0.4625, 0.1553, 0.8097], ["Al", 0.7982, 0.8158, 0.8245], ["O", 0.9691, 0.9577, 0.8156], ["Si", 0.264, 0.0402, 0.8923], ["Si", 0.8349, 0.3293, 0.9481], ["O", 0.9972, 0.4753, 0.8242], ["O", 0.3127, 0.5286, 0.6704], ["O", 0.4958, 0.7822, 0.7761]]}, "structure_after_r2scan": {"lattice_angstrom": [[9.228, 5.328, 0.0], [-9.228, 5.328, 0.0], [0.0, 0.0, 46.261]], "sites_fractional": [["Si", 0.0036, 0.5011, 0.5909], ["Si", 0.1665, 0.8306, 0.5913], ["Si", 0.9942, 0.0009, 0.593], ["Si", 0.1675, 0.3321, 0.5941], ["Si", 0.3298, 0.6681, 0.5921], ["Si", 0.3328, 0.1637, 0.5925], ["Si", 0.498, 0.4998, 0.5954], ["Si", 0.6678, 0.8379, 0.5925], ["Si", 0.4981, 0.0009, 0.5927], ["Si", 0.6644, 0.3293, 0.5938], ["Si", 0.8329, 0.6657, 0.5863], ["Si", 0.8307, 0.1649, 0.5908], ["C", 0.1661, 0.6665, 0.5765], ["C", 0.331, 0.9979, 0.5781], ["C", 0.1653, 0.1648, 0.5801], ["C", 0.3335, 0.5004, 0.5804], ["C", 0.4994, 0.8333, 0.5797], ["C", 0.499, 0.3353, 0.5799], ["C", 0.6645, 0.6661, 0.5805], ["C", 0.8318, 0.999, 0.577], ["C", 0.6652, 0.1657, 0.578], ["C", 0.8322, 0.498, 0.5794], ["C", 0.9992, 0.835, 0.5795], ["C", 0.0009, 0.3324, 0.5793], ["Si", 0.1673, 0.6668, 0.5371], ["Si", 0.3333, 0.9995, 0.5379], ["Si", 0.1663, 0.1665, 0.5386], ["Si", 0.3331, 0.4994, 0.5388], ["Si", 0.5001, 0.8342, 0.5384], ["Si", 0.4993, 0.3337, 0.5388], ["Si", 0.6656, 0.6663, 0.5378], ["Si", 0.8329, 0.0001, 0.5374], ["Si", 0.6657, 0.166, 0.538], ["Si", 0.8327, 0.4989, 0.5375], ["Si", 0.0003, 0.8343, 0.5375], ["Si", 0.001, 0.3332, 0.5382], ["C", 0.1667, 0.5, 0.5245], ["C", 0.3333, 0.8333, 0.5245], ["C", 0.1667, 1.0, 0.5245], ["C", 0.3333, 0.3333, 0.5245], ["C", 0.5, 0.6667, 0.5245], ["C", 0.5, 0.1667, 0.5245], ["C", 0.6667, 0.5, 0.5245], ["C", 0.8333, 0.8333, 0.5245], ["C", 0.6667, 1.0, 0.5245], ["C", 0.8333, 0.3333, 0.5245], ["C", 0.0, 0.6667, 0.5245], ["C", 0.0, 0.1667, 0.5245], ["Si", 0.1667, 0.5, 0.4835], ["Si", 0.3333, 0.8333, 0.4835], ["Si", 0.1667, 1.0, 0.4835], ["Si", 0.3333, 0.3333, 0.4835], ["Si", 0.5, 0.6667, 0.4835], ["Si", 0.5, 0.1667, 0.4835], ["Si", 0.6667, 0.5, 0.4835], ["Si", 0.8333, 0.8333, 0.4835], ["Si", 0.6667, 1.0, 0.4835], ["Si", 0.8333, 0.3333, 0.4835], ["Si", 0.0, 0.6667, 0.4835], ["Si", 0.0, 0.1667, 0.4835], ["C", 0.1667, 0.6667, 0.4699], ["C", 0.3333, 0.0, 0.4699], ["C", 0.1667, 0.1667, 0.4699], ["C", 0.3333, 0.5, 0.4699], ["C", 0.5, 0.8333, 0.4699], ["C", 0.5, 0.3333, 0.4699], ["C", 0.6667, 0.6667, 0.4699], ["C", 0.8333, 0.0, 0.4699], ["C", 0.6667, 0.1667, 0.4699], ["C", 0.8333, 0.5, 0.4699], ["C", 0.0, 0.8333, 0.4699], ["C", 0.0, 0.3333, 0.4699], ["Si", 0.1667, 0.6667, 0.4291], ["Si", 0.3333, 0.0, 0.4291], ["Si", 0.1667, 0.1667, 0.4291], ["Si", 0.3333, 0.5, 0.4291], ["Si", 0.5, 0.8333, 0.4291], ["Si", 0.5, 0.3333, 0.4291], ["Si", 0.6667, 0.6667, 0.4291], ["Si", 0.8333, 0.0, 0.4291], ["Si", 0.6667, 0.1667, 0.4291], ["Si", 0.8333, 0.5, 0.4291], ["Si", 0.0, 0.8333, 0.4291], ["Si", 0.0, 0.3333, 0.4291], ["C", 1.0, 0.5, 0.4156], ["C", 0.1667, 0.8333, 0.4156], ["C", 0.0, 0.0, 0.4156], ["C", 0.1667, 0.3333, 0.4156], ["C", 0.3333, 0.6667, 0.4156], ["C", 0.3333, 0.1667, 0.4156], ["C", 0.5, 0.5, 0.4156], ["C", 0.6667, 0.8333, 0.4156], ["C", 0.5, 1.0, 0.4156], ["C", 0.6667, 0.3333, 0.4156], ["C", 0.8333, 0.6667, 0.4156], ["C", 0.8333, 0.1667, 0.4156], ["Si", 1.0, 0.5, 0.3747], ["Si", 0.1667, 0.8333, 0.3747], ["Si", 0.0, 0.0, 0.3747], ["Si", 0.1667, 0.3333, 0.3747], ["Si", 0.3333, 0.6667, 0.3747], ["Si", 0.3333, 0.1667, 0.3747], ["Si", 0.5, 0.5, 0.3747], ["Si", 0.6667, 0.8333, 0.3747], ["Si", 0.5, 1.0, 0.3747], ["Si", 0.6667, 0.3333, 0.3747], ["Si", 0.8333, 0.6667, 0.3747], ["Si", 0.8333, 0.1667, 0.3747], ["C", 0.1667, 0.6667, 0.361], ["C", 0.3333, 0.0, 0.361], ["C", 0.1667, 0.1667, 0.361], ["C", 0.3333, 0.5, 0.361], ["C", 0.5, 0.8333, 0.361], ["C", 0.5, 0.3333, 0.361], ["C", 0.6667, 0.6667, 0.361], ["C", 0.8333, 0.0, 0.361], ["C", 0.6667, 0.1667, 0.361], ["C", 0.8333, 0.5, 0.361], ["C", 0.0, 0.8333, 0.361], ["C", 0.0, 0.3333, 0.361], ["H", 0.1667, 0.6667, 0.3379], ["H", 0.3333, 0.0, 0.3379], ["H", 0.1667, 0.1667, 0.3379], ["H", 0.3333, 0.5, 0.3379], ["H", 0.5, 0.8333, 0.3379], ["H", 0.5, 0.3333, 0.3379], ["H", 0.6667, 0.6667, 0.3379], ["H", 0.8333, 0.0, 0.3379], ["H", 0.6667, 0.1667, 0.3379], ["H", 0.8333, 0.5, 0.3379], ["H", 0.0, 0.8333, 0.3379], ["H", 0.0, 0.3333, 0.3379], ["Si", 0.0022, 0.4989, 0.0009], ["Si", 0.1696, 0.8362, 0.9998], ["Si", 0.001, 0.0022, 0.9965], ["Si", 0.168, 0.335, 0.001], ["Si", 0.3379, 0.666, 0.9998], ["Si", 0.3353, 0.1642, 0.9999], ["Si", 0.4991, 0.499, 0.0023], ["Si", 0.6631, 0.8313, 0.0013], ["Si", 0.4988, 0.9999, 0.0013], ["Si", 0.6729, 0.3347, 0.9996], ["Si", 0.8286, 0.6681, 0.9982], ["Si", 0.8337, 0.1684, 0.0002], ["C", 0.1686, 0.6667, 0.0122], ["C", 0.333, 0.9995, 0.0153], ["C", 0.1675, 0.1666, 0.0121], ["C", 0.333, 0.4992, 0.0153], ["C", 0.499, 0.8339, 0.0143], ["C", 0.5033, 0.3323, 0.0126], ["C", 0.6669, 0.6667, 0.0148], ["C", 0.834, 0.0002, 0.0118], ["C", 0.667, 0.1665, 0.0139], ["C", 0.8367, 0.5041, 0.0126], ["C", 0.9993, 0.8341, 0.0113], ["C", 0.0001, 0.3328, 0.0146], ["Si", 0.1672, 0.6666, 0.054], ["Si", 0.333, 0.9999, 0.0549], ["Si", 0.1666, 0.1662, 0.0537], ["Si", 0.3331, 0.5, 0.055], ["Si", 0.4992, 0.833, 0.0547], ["Si", 0.5007, 0.3327, 0.0541], ["Si", 0.6672, 0.6669, 0.0547], ["Si", 0.8337, 0.0001, 0.0537], ["Si", 0.6665, 0.1666, 0.0544], ["Si", 0.8341, 0.5012, 0.054], ["Si", 0.9996, 0.8338, 0.0532], ["Si", 0.9999, 0.3332, 0.0548], ["C", 0.1667, 0.5, 0.0679], ["C", 0.3333, 0.8333, 0.0679], ["C", 0.1667, 1.0, 0.0679], ["C", 0.3333, 0.3333, 0.0679], ["C", 0.5, 0.6667, 0.0679], ["C", 0.5, 0.1667, 0.0679], ["C", 0.6667, 0.5, 0.0679], ["C", 0.8333, 0.8333, 0.0679], ["C", 0.6667, 1.0, 0.0679], ["C", 0.8333, 0.3333, 0.0679], ["C", 0.0, 0.6667, 0.0679], ["C", 0.0, 0.1667, 0.0679], ["Si", 0.1667, 0.5, 0.1089], ["Si", 0.3333, 0.8333, 0.1089], ["Si", 0.1667, 1.0, 0.1089], ["Si", 0.3333, 0.3333, 0.1089], ["Si", 0.5, 0.6667, 0.1089], ["Si", 0.5, 0.1667, 0.1089], ["Si", 0.6667, 0.5, 0.1089], ["Si", 0.8333, 0.8333, 0.1089], ["Si", 0.6667, 1.0, 0.1089], ["Si", 0.8333, 0.3333, 0.1089], ["Si", 0.0, 0.6667, 0.1089], ["Si", 0.0, 0.1667, 0.1089], ["C", 0.1667, 0.6667, 0.1225], ["C", 0.3333, 0.0, 0.1225], ["C", 0.1667, 0.1667, 0.1225], ["C", 0.3333, 0.5, 0.1225], ["C", 0.5, 0.8333, 0.1225], ["C", 0.5, 0.3333, 0.1225], ["C", 0.6667, 0.6667, 0.1225], ["C", 0.8333, 0.0, 0.1225], ["C", 0.6667, 0.1667, 0.1225], ["C", 0.8333, 0.5, 0.1225], ["C", 0.0, 0.8333, 0.1225], ["C", 0.0, 0.3333, 0.1225], ["Si", 0.1667, 0.6667, 0.1633], ["Si", 0.3333, 0.0, 0.1633], ["Si", 0.1667, 0.1667, 0.1633], ["Si", 0.3333, 0.5, 0.1633], ["Si", 0.5, 0.8333, 0.1633], ["Si", 0.5, 0.3333, 0.1633], ["Si", 0.6667, 0.6667, 0.1633], ["Si", 0.8333, 0.0, 0.1633], ["Si", 0.6667, 0.1667, 0.1633], ["Si", 0.8333, 0.5, 0.1633], ["Si", 0.0, 0.8333, 0.1633], ["Si", 0.0, 0.3333, 0.1633], ["C", 1.0, 0.5, 0.1768], ["C", 0.1667, 0.8333, 0.1768], ["C", 0.0, 0.0, 0.1768], ["C", 0.1667, 0.3333, 0.1768], ["C", 0.3333, 0.6667, 0.1768], ["C", 0.3333, 0.1667, 0.1768], ["C", 0.5, 0.5, 0.1768], ["C", 0.6667, 0.8333, 0.1768], ["C", 0.5, 1.0, 0.1768], ["C", 0.6667, 0.3333, 0.1768], ["C", 0.8333, 0.6667, 0.1768], ["C", 0.8333, 0.1667, 0.1768], ["Si", 1.0, 0.5, 0.2177], ["Si", 0.1667, 0.8333, 0.2177], ["Si", 0.0, 0.0, 0.2177], ["Si", 0.1667, 0.3333, 0.2177], ["Si", 0.3333, 0.6667, 0.2177], ["Si", 0.3333, 0.1667, 0.2177], ["Si", 0.5, 0.5, 0.2177], ["Si", 0.6667, 0.8333, 0.2177], ["Si", 0.5, 1.0, 0.2177], ["Si", 0.6667, 0.3333, 0.2177], ["Si", 0.8333, 0.6667, 0.2177], ["Si", 0.8333, 0.1667, 0.2177], ["C", 0.1667, 0.6667, 0.2313], ["C", 0.3333, 0.0, 0.2313], ["C", 0.1667, 0.1667, 0.2313], ["C", 0.3333, 0.5, 0.2313], ["C", 0.5, 0.8333, 0.2313], ["C", 0.5, 0.3333, 0.2313], ["C", 0.6667, 0.6667, 0.2313], ["C", 0.8333, 0.0, 0.2313], ["C", 0.6667, 0.1667, 0.2313], ["C", 0.8333, 0.5, 0.2313], ["C", 0.0, 0.8333, 0.2313], ["C", 0.0, 0.3333, 0.2313], ["H", 0.1667, 0.6667, 0.2545], ["H", 0.3333, 0.0, 0.2545], ["H", 0.1667, 0.1667, 0.2545], ["H", 0.3333, 0.5, 0.2545], ["H", 0.5, 0.8333, 0.2545], ["H", 0.5, 0.3333, 0.2545], ["H", 0.6667, 0.6667, 0.2545], ["H", 0.8333, 0.0, 0.2545], ["H", 0.6667, 0.1667, 0.2545], ["H", 0.8333, 0.5, 0.2545], ["H", 0.0, 0.8333, 0.2545], ["H", 0.0, 0.3333, 0.2545], ["O", 0.9818, 0.1942, 0.8091], ["O", 0.6892, 0.7269, 0.7916], ["Al", 0.1501, 0.5418, 0.8814], ["Al", 0.2606, 0.6193, 0.6984], ["O", 0.1654, 0.3531, 0.9658], ["O", 0.0654, 0.2451, 0.681], ["O", 0.5197, 0.3669, 0.8361], ["O", 0.3518, 0.9963, 0.9179], ["Si", 0.9206, 0.0583, 0.7453], ["Al", 0.4625, 0.1676, 0.8467], ["O", 0.5856, 0.5996, 0.6883], ["O", 0.2141, 0.9622, 0.7797], ["O", 0.2038, 0.7145, 0.7616], ["O", 0.5218, 0.5836, 0.7462], ["O", 0.0044, 0.5744, 0.8845], ["Si", 0.6946, 0.4802, 0.8391], ["O", 0.0108, 0.4803, 0.9634], ["O", 0.6855, 0.8564, 0.6277], ["Si", 0.5415, 0.1015, 0.785], ["O", 0.4992, 0.0142, 0.8551], ["Si", 0.3422, 0.9994, 0.9517], ["N", 0.3419, 0.6447, 0.9618], ["Si", 0.0628, 0.1031, 0.8031], ["O", 0.874, 0.8344, 0.918], ["O", 0.6324, 0.8071, 0.9667], ["O", 0.8305, 0.1448, 0.6255], ["Si", 0.4935, 0.1607, 0.6418], ["O", 0.4542, 0.9764, 0.7619], ["O", 0.8155, 0.1678, 0.8584], ["O", 0.0215, 0.5196, 0.6255], ["O", 0.7634, 0.4633, 0.8085], ["O", 0.6896, 0.8885, 0.8307], ["O", 0.9096, 0.1827, 0.7265], ["Si", 0.4627, 0.5034, 0.6656], ["O", 0.4034, 0.7625, 0.7144], ["Si", 0.6205, 0.5728, 0.7217], ["O", 0.1793, 0.3275, 0.6293], ["Si", 0.5223, 0.6296, 0.7805], ["Si", 0.8415, 0.4692, 0.8936], ["O", 0.3712, 0.1748, 0.8766], ["Si", 0.5094, 0.6548, 0.9517], ["O", 0.4898, 0.0149, 0.6278], ["Si", 0.9757, 0.6285, 0.6879], ["O", 0.138, 0.0401, 0.9107], ["O", 0.3481, 0.1559, 0.6274], ["O", 0.78, 0.9822, 0.7641], ["Al", 0.3981, 0.8068, 0.7496], ["N", 0.1363, 0.6491, 0.6752], ["Al", 0.6654, 0.9044, 0.792], ["O", 0.5977, 0.653, 0.9234], ["O", 0.2079, 0.8986, 0.869], ["O", 0.9058, 0.9526, 0.7179], ["Al", 0.3183, 0.8391, 0.8533], ["O", 0.2905, 0.8193, 0.8156], ["O", 0.7877, 0.6771, 0.7282], ["Al", 0.9741, 0.2961, 0.8367], ["Al", 0.9162, 0.2291, 0.8921], ["Al", 0.3862, 0.3479, 0.8097], ["N", 0.3403, 0.152, 0.73], ["Si", 0.1819, 0.0302, 0.7512], ["O", 0.8344, 0.2747, 0.6807], ["Si", 0.9358, 0.8212, 0.7162], ["O", 0.7736, 0.5482, 0.9131], ["O", 0.341, 0.1427, 0.965], ["N", 0.6517, 0.3081, 0.6295], ["O", 0.4943, 0.5096, 0.9675], ["O", 0.7096, 0.3446, 0.9647], ["Al", 0.6612, 0.0305, 0.8418], ["Si", 0.1812, 0.4966, 0.9497], ["Si", 0.4901, 0.2745, 0.7509], ["N", 0.3554, 0.3229, 0.6757], ["O", 0.5056, 0.5218, 0.6312], ["Si", 0.8247, 0.0033, 0.641], ["O", 0.7495, 0.647, 0.8453], ["Si", 0.0706, 0.5594, 0.7452], ["O", 0.9315, 0.1059, 0.9133], ["O", 0.6512, 0.0635, 0.8029], ["O", 0.0138, 0.6945, 0.7987], ["Si", 0.159, 0.666, 0.6402], ["O", 0.1739, 0.4908, 0.9166], ["N", 0.5232, 0.1957, 0.6774], ["O", 0.3075, 0.6757, 0.6267], ["O", 0.7335, 0.402, 0.8654], ["O", 0.4386, 0.3402, 0.7745], ["N", 0.0751, 0.0965, 0.764], ["O", 0.5605, 0.389, 0.7205], ["O", 0.1545, 0.8064, 0.6261], ["Si", 0.1826, 0.8056, 0.7912], ["O", 0.6124, 0.24, 0.7618], ["Si", 0.7622, 0.6747, 0.9291], ["O", 0.0022, 0.0111, 0.9615], ["Si", 0.8977, 0.1796, 0.6922], ["O", 0.1957, 0.8567, 0.9648], ["O", 0.9577, 0.4632, 0.7697], ["Si", 0.4212, 0.2385, 0.6982], ["O", 0.3022, 0.6855, 0.868], ["O", 0.8232, 0.5165, 0.6735], ["O", 0.9691, 0.7793, 0.6847], ["O", 0.1584, 0.5023, 0.7265], ["O", 0.9675, 0.9976, 0.628], ["Al", 0.7262, 0.3346, 0.6672], ["Si", 0.2082, 0.3339, 0.664], ["O", 0.8143, 0.0226, 0.6745], ["Si", 0.9317, 0.5176, 0.8012], ["O", 0.4111, 0.5209, 0.8034], ["Si", 0.9872, 0.0024, 0.9256], ["O", 0.9801, 0.5984, 0.7222], ["O", 0.0896, 0.883, 0.7324], ["O", 0.8065, 0.6663, 0.9633], ["O", 0.2233, 0.1951, 0.8169], ["O", 0.4832, 0.9996, 0.9661], ["O", 0.0677, 0.3532, 0.87], ["O", 0.8382, 0.1917, 0.9651], ["N", 0.837, 0.3257, 0.9129], ["O", 0.46, 0.1384, 0.8095], ["Al", 0.7944, 0.7987, 0.8246], ["O", 0.9655, 0.9402, 0.816], ["Si", 0.2605, 0.0258, 0.8923], ["Si", 0.8338, 0.3237, 0.9484], ["O", 0.9943, 0.4581, 0.8251], ["O", 0.3113, 0.5191, 0.6706], ["O", 0.492, 0.7663, 0.7764]]}, "definitions": "The barrier for holes is the channel's valence edge less the insulator's, and that for electrons is the insulator's conduction edge less the channel's. By our own rule, the glass's valence edge passes over one filled level for every 20 anions, which in oxides usually puts it 0.2 to 0.7 eV under the highest, and with nitrogen can put it further. Its conduction edge passes over up to as many empty levels that are spread over fewer than ten atoms.", "run_times": ["r²SCAN and HSE06 on the channel's crystal (8 atoms): 8 s on 16 vCPUs (Intel Xeon).", "melt, quench and vibrations of the glass with PET-MAD, 6 runs (119 atoms): 1,341 to 2,160 s each on 4 vCPUs (AMD EPYC, Intel Xeon).", "r²SCAN relaxation of the glass in the DFT code, 6 runs (119 atoms): 107 to 405 s each on 16 vCPUs (AMD EPYC, Intel Xeon).", "levels of the glass in the DFT code, once with HSE06 and twice with dielectric-dependent PBE0, 6 runs (119 atoms): 224 to 442 s each on 16 vCPUs (AMD EPYC, Intel Xeon).", "melt and quench of the insulator on the channel with PET-MAD, 10 runs (290 atoms): 840 to 3,202 s each on 16 vCPUs (AMD EPYC, Intel Xeon).", "r²SCAN relaxation of the stack in the DFT code, 10 runs (386 atoms): 138 to 416 s each on 16 vCPUs (AMD EPYC, Intel Xeon)."]}